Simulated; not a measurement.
{"film": "amorphous La₂O₃", "gas": "He", "method": "Plane-wave PAW DFT in VASP 6.6.1, at Γ, in fixed periodic cells with one neutral molecule or atom of the gas. The learned potential PET-MAD-S 1.6, with D3, proposed the sites and paths, and chose the optimiser's steps. Any structure here was then relaxed on r²SCAN+rVV10's own forces, with a cutoff of 400 eV and VASP's standard PAW datasets for most non-metals. Those settings also gave the vibrations, and leave multiple bonds such as N₂'s about 1% too long. Energies are single points at those structures, with more accurate datasets and a cutoff of 600 eV, in r²SCAN+rVV10, rev-vdW-DF2, PBE0-D3(BJ) and r²SCAN. The last lacks long-range dispersion, and any of them may prefer another site or path than the first's. Spin is assumed to be absent. Energies have no zero-point or thermal term, unless they say so.", "cells": "The film is modelled by 6 periodic cells, with no surface, which were chosen from 9 for a low energy and a wide gap. First the learned potential PET-MAD-S 1.6 quenched them from the melt at a median of about 400 K/ps, with springs to keep hot anions from pairing. r²SCAN, in an earlier build of our DFT code, then aged each by keeping whichever of over 100 local disturbances lowered it, and r²SCAN+rVV10 relaxed it to zero stress. This case tried 5 of them, with their atoms relaxed again in VASP.", "check_against_measurements": "This case has no verdict of its own. r²SCAN+rVV10's medians, with zero-point energy, were compared with measurements by marks that were set beforehand. For He, Ne, H₂, O₂, Ar and N₂ in plain, melt-quenched amorphous SiO₂ they're 0.07 eV from silica glass's heats of solution on average, and five bind too strongly. That passes the mark of 0.1 eV, but is 64% of their mean size, so it shows little more than that they're small. SiO₂ of ordinary density that was built by bond switching does the same.", "known_errors": "These are in r²SCAN+rVV10, with percentages of the values' mean size. A case's cells scatter by 0.12 eV (33%) on average, as a standard deviation, so a median of five is itself rough. In cells of 22 films, nearly all of light elements, eight k-points, relaxing at the final settings, or single points in a second code (our DFT code) each moved the value by at most 0.006 eV (under 2%) on average, as did eight copies of the cell with one molecule, in the learned potential. A harder search from another seed found a site more than 0.05 eV lower in 1 of 30 cells, by 0.38 eV (57% of that one).", "film_alone": {"atoms_in_a_cell": {"La": 42, "O": 63}, "density_g_per_cm3": 6.2, "median_gap_at_Γ_eV": {"r²SCAN+rVV10": 3.69, "rev-vdW-DF2": 3.25, "PBE0-D3(BJ)": 5.51, "r²SCAN": 3.78}}, "definitions": "A cell's energy of solution is that of moving one molecule or atom from the vacuum to the lowest site found in that cell, and is negative where it binds. The gas has to stay whole, with no new covalent bond, though it may bind to a metal's ion, and H₂O, NH₃, HF and H₂ to any cation. The potential relaxed it from dozens of starts in each cell, and r²SCAN+rVV10 from the lowest few of those. A real film also has rare sites that cells so small lack, which could hold the first of a gas more tightly. The gas's vibrations are harmonic, with the film held. One whose force constant is negative or under 0.05 eV/Å² is listed as soft, and is raised to that wherever it's used. The film's strain energy is that of its atoms as they stand, with the gas taken away, minus the relaxed film's. Two of the film's atoms count as bonded up to 0.33 Å beyond their covalent radii's sum, but not a metal to a metal, Si or Ge, nor two cations that only share an edge. A bond is listed as broken or made only if their distance also changes by more than 0.5 Å.", "cells_with_a_value": 5, "doubts": ["Some of these results are doubtful; see the notes after them."], "median_energy_of_solution_eV": {"r²SCAN+rVV10": 0.12, "rev-vdW-DF2": 0.15, "PBE0-D3(BJ)": 0.11, "r²SCAN": 0.17}, "methods_with_dispersion_agree": {"on_the_sign": true, "spread_eV": 0.04, "as_a_percent_of_r²SCAN+rVV10's": 33}, "r²SCAN+rVV10's_median_with_the_gas's_zero-point_energy_eV": 0.16, "by_cell": {"cell 1": {"energy_above_the_free_gas_eV": {"r²SCAN+rVV10": 0.17, "rev-vdW-DF2": 0.2, "PBE0-D3(BJ)": 0.16, "r²SCAN": 0.22}, "r²SCAN+rVV10": {"zero-point_energy_above_the_free_gas's_eV": 0.04, "gas's_wavenumbers_per_cm": [120, 270, 300], "nearest_contacts_Å": "He···O 2.68, He···O 2.68, He···O 2.70, He···O 2.76, He···La 2.77, He···O 2.82", "gas's_Bader_charge": -0.04, "from_its_centre_to_the_untouched_film's_nearest_atom_Å": 2.62, "film's_largest_move_Å": "O 0.08", "film's_strain_energy_eV": 0.01, "film's_bonds_changed": "none", "film's_atoms_within_4_Å_of_that_centre": "O -1.73 0.09 -2.04; O 1.68 0.21 -2.08; O -1.64 0.81 1.99; O 2.05 0.90 1.62; La 2.64 -0.83 -0.08; O -1.19 -2.21 1.28; La 0.14 -0.83 2.75; La -2.55 -1.36 -0.35; O 1.56 -2.20 1.39; La -0.05 1.80 -2.53; O 1.95 -2.88 -1.32; O -1.52 3.20 -1.15; La 0.28 -3.76 0.14; O -1.35 -3.18 -1.60; La -3.07 2.30 0.55; O 1.42 3.38 -1.33"}}, "cell 2": {"energy_above_the_free_gas_eV": {"r²SCAN+rVV10": 0.21, "rev-vdW-DF2": 0.26, "PBE0-D3(BJ)": 0.22, "r²SCAN": 0.27}, "r²SCAN+rVV10": {"zero-point_energy_above_the_free_gas's_eV": 0.05, "gas's_wavenumbers_per_cm": [140, 250, 360], "nearest_contacts_Å": "He···La 2.69, He···La 2.69, He···O 2.70, He···O 2.71, He···O 2.75, He···O 2.82", "gas's_Bader_charge": -0.04, "from_its_centre_to_the_untouched_film's_nearest_atom_Å": 0.63, "film's_largest_move_Å": "O 2.29", "film's_strain_energy_eV": 0.02, "film's_bonds_changed": {"broken": {"La–O": 9}, "made": {"La–O": 8}}, "film's_atoms_within_4_Å_of_that_centre": "La 1.83 0.77 -1.81; La -1.63 0.04 2.13; O -2.56 -0.84 0.20; O -0.06 -0.31 -2.69; O 2.70 -0.52 -0.10; O -1.88 1.96 0.76; O 0.87 -0.77 2.59; O 1.53 2.48 0.10; La -1.47 -1.91 -1.68; La 2.34 1.13 1.90; La 1.78 -2.48 1.03; O 0.24 -3.23 -0.51; La -0.51 3.51 -0.58; O 0.59 2.66 -2.62"}}, "cell 3": {"energy_above_the_free_gas_eV": {"r²SCAN+rVV10": 0.09, "rev-vdW-DF2": 0.11, "PBE0-D3(BJ)": 0.07, "r²SCAN": 0.14}, "r²SCAN+rVV10": {"zero-point_energy_above_the_free_gas's_eV": 0.04, "gas's_wavenumbers_per_cm": [170, 200, 230], "nearest_contacts_Å": "He···O 2.67, He···La 2.76, He···O 2.77, He···O 2.88, He···O 2.90, He···O 2.90", "gas's_Bader_charge": -0.03, "from_its_centre_to_the_untouched_film's_nearest_atom_Å": 2.63, "film's_largest_move_Å": "O 0.04", "film's_strain_energy_eV": 0.0, "film's_bonds_changed": "none", "film's_atoms_within_4_Å_of_that_centre": "O 0.51 -1.59 2.09; La 2.52 0.74 -0.84; O -1.79 2.10 0.24; O -1.98 -1.77 -1.10; O 1.62 -0.99 -2.20; O 1.77 2.11 0.91; La -2.39 0.57 -1.60; La -0.02 -2.80 -2.02; La -0.12 3.24 1.68; O -0.85 1.18 -3.45; O -1.09 1.77 3.29; La 2.78 -1.44 2.34; La -0.76 -0.69 3.85; O -2.84 -0.78 2.69; La -3.11 -2.34 0.93"}}, "cell 4": {"energy_above_the_free_gas_eV": {"r²SCAN+rVV10": 0.12, "rev-vdW-DF2": 0.15, "PBE0-D3(BJ)": 0.11, "r²SCAN": 0.17}, "r²SCAN+rVV10": {"zero-point_energy_above_the_free_gas's_eV": 0.04, "gas's_wavenumbers_per_cm": [140, 190, 260], "nearest_contacts_Å": "He···O 2.75, He···O 2.78, He···O 2.79, He···La 2.87, He···O 2.90, He···La 3.04", "gas's_Bader_charge": -0.04, "from_its_centre_to_the_untouched_film's_nearest_atom_Å": 2.68, "film's_largest_move_Å": "O 0.08", "film's_strain_energy_eV": 0.01, "film's_bonds_changed": "none", "film's_atoms_within_4_Å_of_that_centre": "O -1.49 2.31 -0.10; O 1.42 -1.40 -1.93; O -0.42 -2.16 1.71; La 0.25 2.47 1.44; O 1.94 2.14 -0.29; La 1.06 -2.85 -0.03; O 1.67 0.88 2.43; O -2.68 -0.67 -1.48; La -2.62 -1.68 0.57; O -1.38 1.15 2.61; La 2.78 0.71 -1.81; La -2.25 1.49 -2.14; La 0.19 -0.53 3.42; La -0.78 -1.79 -2.94; O -1.20 -3.43 -1.16; O 3.02 -2.16 0.99"}}, "cell 5": {"energy_above_the_free_gas_eV": {"r²SCAN+rVV10": 0.04, "rev-vdW-DF2": 0.06, "PBE0-D3(BJ)": 0.02, "r²SCAN": 0.09}, "r²SCAN+rVV10": {"zero-point_energy_above_the_free_gas's_eV": 0.03, "gas's_wavenumbers_per_cm": ["soft", 140, 250], "nearest_contacts_Å": "He···La 2.82, He···O 2.84, He···O 2.89, He···O 2.93, He···La 3.03, He···O 3.14", "gas's_Bader_charge": -0.03, "from_its_centre_to_the_untouched_film's_nearest_atom_Å": 2.8, "film's_largest_move_Å": "O 0.03", "film's_strain_energy_eV": 0.0, "film's_bonds_changed": "none", "film's_atoms_within_4_Å_of_that_centre": "La 2.62 -0.84 -0.64; O -1.74 1.42 1.74; O 1.99 1.31 -1.63; O -1.89 -1.77 1.38; La -3.02 -0.27 0.03; O -2.21 1.21 -1.87; O 1.63 -2.59 0.84; O -0.81 -2.14 -2.37; La -0.33 2.41 -2.34; La -1.05 -0.30 3.26; O 0.23 3.52 -0.33; O 3.40 0.13 1.46; La -0.41 3.35 2.06"}}}, "notes_on_the_results": {"doubts": ["At cell 2's lowest site, the film has settled 0.16 eV below its first form, even with the gas taken out, so that energy counts from the settled film.", "At cell 3's lowest site, the relaxation stopped at its limit, with forces of up to 0.03 eV/Å."]}, "run_times": ["r²SCAN+rVV10 relaxation and vibrations of the free gas, in VASP (1 atoms): 45 s on 16 vCPUs (AMD EPYC).", "single points in r²SCAN+rVV10, then rev-vdW-DF2, then r²SCAN, then PBE0-D3(BJ), in VASP, 17 runs (1 to 106 atoms): 185 to 15,186 s each on 16 vCPUs (AMD EPYC, Intel Xeon).", "r²SCAN+rVV10 relaxation of the film alone, in VASP, 10 runs (105 atoms): 457 to 2,665 s each on 16 vCPUs (AMD EPYC, Intel Xeon).", "the search for sites and paths with the learned potential PET-MAD-S 1.6, 5 runs (106 atoms): 2,757 to 4,146 s each on 16 vCPUs (AMD EPYC).", "r²SCAN+rVV10 relaxation of the gas at a site, in VASP, 20 runs (106 atoms): 572 to 13,046 s each on 16 vCPUs (AMD EPYC, Intel Xeon).", "r²SCAN+rVV10 search for the saddle at a top, in VASP, 41 runs (106 atoms): 986 to 28,002 s each on 16 vCPUs (AMD EPYC, Intel Xeon).", "r²SCAN+rVV10 relaxations from both sides of the highest top, in VASP, 5 runs (106 atoms): 3,866 to 5,268 s each on 16 vCPUs (AMD EPYC, Intel Xeon).", "single points in r²SCAN+rVV10, in VASP, 10 runs (105 atoms): 953 to 3,856 s each on 16 vCPUs (AMD EPYC, Intel Xeon).", "r²SCAN+rVV10 vibrations of the gas in the held film, in VASP, 10 runs (106 atoms): 866 to 2,033 s each on 16 vCPUs (AMD EPYC, Intel Xeon).", "r²SCAN+rVV10 second search for a saddle, with the electrons converged to 1e-7 eV, in VASP (106 atoms): 3,595 s on 16 vCPUs (Intel Xeon).", "a search for the saddle at a top, in VASP, with no result as it passed its time limit: 28,804 s on 16 vCPUs (Intel Xeon).", "r²SCAN+rVV10 search for the saddle at a top, in VASP (106 atoms): 27,748 s on 32 vCPUs (AMD EPYC)."]}